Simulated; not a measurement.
{"formula": "Sc2AuZn", "space_group": "Pmmn", "property": "optical response and colour of a metal", "method": {"name": "r²SCAN", "program": "dft", "known_error": "In our tests on 21 metals, its reflectance near 633 nm missed the measured one by 4 percentage points in the median, but by 19 to 28 in copper, TiN and AuAl₂, and in an earlier test by 38 in VN."}, "notes": ["The spectrum is that of independent particles, without local fields or spin–orbit coupling. The free electrons' damping isn't calculated, but taken as 0.1 eV. The transitions between bands are smeared by 0.1 eV, and their lifetimes, which would smooth peaks and dips, are left out.", "A reflectance is a flat surface's at normal incidence, and the colour is that of its mirror reflection in daylight. They and ε are means over polarisations. The film is free-standing and has that mean ε, and the sunlight is AM1.5G. The sphere is far smaller than the wavelength, and a value for a range is a mean over photon energy.", "r²SCAN puts the filled d bands of Au too high, so any transitions from them begin too low, in a true metal by some tenths of an eV.", "The lowest plasmon is taken as the first energy at which ε₁ rises through zero with an ε₂ under 2, or under 5 if that zero is sharp. The strongest peak of energy loss can lie far higher. Over 8 eV ε₁ often grazes zero, so the plasmon can be many eV wide, and another zero could have counted. Its energy hasn't been tested against measurement."], "values": {"unscreened_plasma_energy_of_free_electrons_eV": 3.52, "least_unscreened_plasma_energy_over_polarisations_eV": 1.85, "polarisation_of_plasmon_and_onset": "along b", "lowest_plasmon_eV": 12.7, "interband_onset_eV": null, "reflectance_percent": {"450 nm": 42, "550 nm": 41, "633 nm": 45, "650 nm": 46}, "permittivity_at_633_nm": {"ε1": 0.82, "ε2": 13}, "interband_ε2": {"0.5 eV": 50, "0.75 eV": 68, "1 eV": 28, "1.25 eV": 15, "1.5 eV": 13, "2 eV": 12, "3 eV": 12, "5 eV": 7.3}, "colour_CIELAB": {"L*": 71, "a*": 3, "b*": 0, "C*": 3}, "sunlight_absorbed_by_an_opaque_piece_percent": 47, "daylight_through_a_10_nm_film_percent": 36, "width_of_hyperbolic_range_eV": 0.1, "absorption_of_a_small_sphere_in_water_um2_per_um3": {"400 to 700 nm": 18, "700 to 1350 nm": 8.4}, "mean_interband_ε2_from_800_to_2500_nm": 35}, "structure": {"origin_choice": 2, "cell": {"a": 4.676, "b": 6.54, "c": 4.928}, "sites": [["Sc", "4e", 0.25, 0.5036, 0.2229], ["Au", "2a", 0.25, 0.25, 0.6819], ["Zn", "2b", 0.25, 0.75, 0.6991]], "relaxed_in": "r²SCAN", "starting_structure": "a calculated one from the Alexandria database"}, "ground_state": {"method": "r²SCAN", "program": "dft", "energy_above_hull_meV_per_atom": 0, "magnetic_order": "none"}, "notes_on_the_results": {"notes": ["The free electrons' plasma energy is 3.52 eV (2.9 along a, 5.0 along b and 1.9 along c). The plasmon is given for light polarised along b, where the crystal conducts best. That polarisation's ε₁ first rises through zero at 1.91 eV, but with an ε₂ of 11 that is too damped to count as a plasmon. The lowest zero that is sharp, or has little loss, is the plasmon at 12.70 eV.", "Up to 8 eV, the mean ε₂ of the transitions between bands has local peaks of 69 at 0.7 eV and 12 at 5.8 eV. For light polarised along b, the ε₂ of the transitions between bands is already over 1 at 0.3 eV, the lowest energy that is looked at, so no onset is given. A clear window, in which it stays under 1 just above the plasmon, is looked for only where the plasmon lies under 5 eV.", "At 633 nm, by axis, ε is −1.5 + 13i along a, 0.34 + 10i along b and 3.6 + 15i along c. Depending on the polarisation, it reflects 49% along a, 42% along b and 45% along c, a contrast of 7 points.", "Between 0.5 and 5 eV, a small sphere of it in water absorbs with its most prominent peak at 4.28 eV, where its cross-section for each volume is 50 μm² per μm³ and ε is −0.21 + 6.9i for the polarisation that absorbs most. The sphere's plasmon needs ε₁ near −3.5 and a small ε₂.", "From 0.33 eV to 0.43 eV the crystal is hyperbolic: ε₁ is negative for one polarisation and positive for another, and in both larger in size than ε₂. The loss matters least at 0.37 eV, where ε is 8.4 + 68i along a, −132 + 85i along b and 46 + 44i along c. Its lower end is set by the positive ε₁, and just beyond it ε is 42 + 42i along c. Its upper end is set by the positive ε₁, and just beyond it ε is 48 + 48i along c."]}, "run_times": {"this_property": ["r²SCAN single point with independent-particle optics (8 atoms, 420 k-points, 210-point k-mesh for the optics, 119 bands, k·p interpolation between the k-points): 2.3 min on 4 vCPUs (Intel Xeon)."]}}